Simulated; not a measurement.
{"formula": "V2SeS3", "space_group": "C2/m", "property": "magnetic moments under pressure", "method": {"name": "r²SCAN+rVV10, from cells of slightly less and more volume with the shape and atoms relaxed, at 0 K", "program": "dft", "known_error": "In our tests of r²SCAN on three strongly magnetic metals, the net moment's fall with pressure was within 12% of the measured one in two of them, but three times too small in YFe₂, and in 29 crystals whose d ln m/d ln V was 1 or more, another meta-GGA found no magnetic order in half, and typically differed by a factor of two in the rest."}, "notes": ["Its molecules, chains or layers are only weakly bound to one another, so the modulus, and any slope per GPa, is rough.", "The remaining notes are on the crystal's structure and ground state.", "Without a U, r²SCAN+rVV10 can turn an insulating sulfide or selenide with moments into a metal, as r²SCAN did GaV₄S₈ in our tests, though most such metals had no gap in HSE06 either.", "r²SCAN+rVV10 can give a metal moments that are too large, or that the real one lacks, and can choose the wrong order."], "caution": "The crystal's structure or ground state is in some doubt; see the notes after the results.", "values": {"log_moment_slope_with_log_volume": 0.61, "hydrostatic_bulk_modulus_GPa": 32.1}, "structure": {"cell": {"a": 15.304, "b": 3.262, "c": 11.476, "beta": 127.67}, "sites": [["V", "4i", 0.2517, 0, 0.3841], ["V", "4i", 0.2471, 0, 0.8819], ["Se", "4i", 0.377, 0, 0.8127], ["S", "4i", 0.1298, 0, 0.9435], ["S", "4i", 0.1302, 0, 0.445], ["S", "4i", 0.3621, 0, 0.3009]], "relaxed_in": "r²SCAN+rVV10", "starting_structure": "a calculated one from the Alexandria database"}, "ground_state": {"method": "r²SCAN+rVV10", "program": "dft", "energy_above_hull_meV_per_atom": 61, "magnetic_order": "ferromagnetic", "kind_of_order_is_decided_in_this_method": false}, "notes_on_the_results": {"notes": ["With 2% less and more volume (steps of 0.02 in ln V), and the shape and atoms relaxed, in the same magnetic order, the pressure changes by +0.71 and −0.58 GPa, which is a bulk modulus of 32.1 GPa. Each 1% of volume changes a by 0.46%, b by 0.14% and c by 0.16%, and the angles too.", "The integral of the spin density's size, which is 0.53 μB per atom, changes by −1.45% when squeezed and by +0.99% when stretched, so d ln m/d ln V is 0.61. The net moment changes by −0.010 and +0.002 μB per formula unit.", "The remaining notes are on the crystal's structure and ground state.", "The magnetic order is undecided, since the lowest states are too close to rank with confidence."]}, "run_times": {"this_property": ["r²SCAN+rVV10 relaxation in a fixed cell, 9 runs (12 atoms, 400 k-points, spin-polarised): from 34 s (2 steps) to 3.4 min (6 steps) on 16 vCPUs, summing to 13 min."]}}